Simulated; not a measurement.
{"formula": "LaNiIr2Al4", "space_group": "R-3m", "property": "electric field gradients and quadrupole couplings", "method": {"name": "r²SCAN", "program": "our DFT code", "known_error": "These runs use's own PAW data, which differ from the ground state's."}, "notes": ["The gradients are for atoms at rest. Vzz is the tensor's principal value of largest size. A coupling is the size of eQVzz/h, for the isotope's tabulated quadrupole moment Q (Stone, IAEA, INDC(NDS)-0833, 2021). A site's number counts its element's sites in the structure's order.", "Spin–orbit coupling is left out, which can move the gradients at and beside Ir. In our tests it moved some heavy elements' by next to nothing, and Bi's in Bi₂Se₃ by over half.", "At La, Ni, Al1 and Al2, a coarser mesh of k-points may change the gradient by up to a quarter, or by 0.04 × 10²¹ V/m² where it is small."], "caution": "Some of these results are doubtful; see the notes after them.", "values": {"sites": {"La": {"Vzz_1e21_V_per_m2": -1.07, "asymmetry": 0.0, "isotope": "139La", "quadrupole_coupling_size_MHz": 5.35, "highest_NQR_line_MHz": 1.15}, "Ni": {"Vzz_1e21_V_per_m2": 1.24, "asymmetry": 0.0, "isotope": "61Ni", "quadrupole_coupling_size_MHz": 4.87, "highest_NQR_line_MHz": 2.43}, "Ir": {"Vzz_1e21_V_per_m2": 2.66, "asymmetry": 0.0, "Vzz_axis": "along c (towards a neighbouring Al)", "isotope": "191Ir", "quadrupole_coupling_size_MHz": 52.5, "highest_NQR_line_MHz": 26.3}, "Al1": {"Vzz_1e21_V_per_m2": 0.88, "asymmetry": 0.0, "isotope": "27Al", "quadrupole_coupling_size_MHz": 3.1, "highest_NQR_line_MHz": 0.931}, "Al2": {"Vzz_1e21_V_per_m2": -0.02}}}, "structure": {"cell": {"a": 4.183, "c": 27.035}, "sites": [["La", "3a", 0, 0, 0], ["Ni", "3b", 0, 0, 0.5], ["Ir", "6c", 0, 0, 0.2282], ["Al", "6c", 0, 0, 0.1341], ["Al", "6c", 0, 0, 0.4103]], "relaxed_in": "r²SCAN", "starting_structure": "a calculated one from the Alexandria database"}, "ground_state": {"method": "r²SCAN", "program": "our DFT code", "energy_above_hull_meV_per_atom": 45, "magnetic_order": "none"}, "notes_on_the_results": {"notes": ["At Ir, a coarser mesh of k-points changes the gradient by 5%.", "By Löwdin's projections in our DFT code, Ir's d orbitals hold 8.24 electrons, and dxy + dx²−y² − (dxz + dyz)/2 − dz² is −0.01, with z along the axis of Vzz. These counts move charge from anions to cations, so they compare only between sites with like neighbours, and to about 0.03 electron. A positive imbalance makes Vzz more positive, but uneven p orbitals, which aren't counted, often outweigh it.", "The gradient at Ir is less sure than the known error says.", "The gradient at Ni is less sure than the known error says. In our repeats of gradients over 0.3 × 10²¹ V/m² that passed our other checks, our DFT code's and VASP's sizes differed by over a quarter at 17 of 48 sites of Ni, against 4% of the sites of most other elements.", "At Al2 the asymmetry comes out as 0.00, and 27Al's coupling and highest NQR line as 0.077 and 0.023 MHz. Only Vzz is given as a value, and it shows only that the gradient is near zero, since in a metal so small a one may be mostly the k-mesh's noise."]}, "run_times": {"this_property": ["Our DFT code, r²SCAN single point with electric field gradients (8 atoms, 3,267 k-points): 1.7 min on 4 vCPUs (Intel Xeon).", "Our DFT code, r²SCAN single point with electric field gradients on a coarser k-mesh as a check (8 atoms, 1,350 k-points): 22 s on 4 vCPUs (Intel Xeon).", "Our DFT code, r²SCAN single point (8 atoms, 722 k-points): 24 s on 4 vCPUs (Intel Xeon).", "Together these used 9.9 vCPU-minutes."]}}